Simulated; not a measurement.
{"formula": "BaLuCo4O7", "space_group": "Pna2_1", "property": "orbital make-up of the electronic states", "method": {"name": "r²SCAN+U (U = 2.3 eV on Co), with Löwdin's projections of the states", "program": "our DFT code", "known_error": "In our tests on eleven compounds of Cr to Ni, VASP's U, which acts on other orbitals than our DFT code's, gave the d states 1 to 9 points more of the valence edge, in one made the lowest empty state another band's, and moved the d states' centre up by up to 0.4 eV and the anion's p down by up to 0.6 in the five where those were compared, while another choice of orbitals often changes a share by 10 to 60% of itself."}, "notes": ["Our DFT code projects the states on free atoms' orbitals, made orthogonal by Löwdin's method, and our own script averages over energy, so counts and shares are approximate.", "A shell's centre is the mean energy of the middle 80% of its filled states, over all its element's atoms, and its marks are the means around their 10% and 90% points. Its count includes its share of the bonds, so a formally empty shell has one too.", "What a shell has below the lowest energy that is counted, as in the 2s bands of N, O and F, is left out, so its count can be short.", "Energies are from the valence-band top, and states are counted down to −12 eV, or −17 for Ba 5p. A shell may have gaps between its marks, so its centre is a mean and needn't be a level. Weight in a distant band can pull a mark far out, and the centre too.", "The U lowers the filled states of the shell that it acts on and raises the empty ones, so these figures depend on its size.", "The shares of the highest filled and the lowest empty state are means over any states that are degenerate with them. Those within 0.3 eV can differ, since a flatter band nearby can outweigh that state.", "The rest of the states lies in shells that aren't named, such as most elements' outer s, or in no orbital, as between the atoms. Most metals' empty p shells aren't projected on, so their neighbours' counts and shares take in part of that weight.", "The empty d shell of Ba is projected on for the shares, and not for the counts.", "The d shells of Ba and Lu are wide enough to take in part of the neighbours' states, so their weight in the filled states can be too high.", "r²SCAN puts Lu's filled 4f levels too high, so their centre is too shallow.", "These states are calculated without spin–orbit coupling, which would split Ba 5p and Lu 4f.", "The remaining notes are on the crystal's structure and ground state.", "In our tests on oxides, the gap in r²SCAN with a U missed measured ones by 0.5 eV on average, and was about as often too wide as too narrow.", "r²SCAN+U can choose the wrong magnetic order, or give one to a crystal that really has none."], "caution": "The crystal's structure or ground state is in some doubt; see the notes after the results.", "structure": {"cell": {"a": 10.923, "b": 6.227, "c": 10.219}, "sites": [["Ba", "4a", 0.1657, 0.005, 0], ["Lu", "4a", 0.1725, 0.9959, 0.3751], ["Co", "4a", -0.0013, 0.5027, 0.9366], ["Co", "4a", 0.0824, 0.2366, 0.6817], ["Co", "4a", 0.0876, 0.7538, 0.6853], ["Co", "4a", 0.1715, 0.5016, 0.1854], ["O", "4a", 0.0017, 0.4892, 0.7422], ["O", "4a", 0.0092, 0.9934, 0.2393], ["O", "4a", 0.0664, 0.2198, 0.4979], ["O", "4a", 0.1069, 0.7261, 0.4967], ["O", "4a", 0.1648, 0.4572, 0.9976], ["O", "4a", 0.2425, 0.7779, 0.7817], ["O", "4a", 0.2455, 0.2788, 0.7209]], "relaxed_in": "r²SCAN+U (U = 2.3 eV on Co)", "starting_structure": "a calculated one from the Materials Project"}, "values": {"filled_shells": {"Ba 5p": {"electrons_per_atom": 5.9, "centre_eV": -12.07, "lower_mark_eV": -12.2, "upper_mark_eV": -11.7}, "Lu 5d": {"electrons_per_atom": 1.2, "centre_eV": -3.69, "lower_mark_eV": -5.5, "upper_mark_eV": -1.3}, "Lu 4f": {"electrons_per_atom": 14.0, "centre_eV": -2.42, "lower_mark_eV": -2.9, "upper_mark_eV": -2.0}, "Co 3d": {"electrons_per_atom": 7.1, "centre_eV": -3.24, "lower_mark_eV": -6.3, "upper_mark_eV": -0.5}, "O 2p": {"electrons_per_atom": 5.2, "centre_eV": -3.32, "lower_mark_eV": -5.5, "upper_mark_eV": -1.0}}, "shares_within_0.3_eV_of_the_valence_band_top_percent": {"Co 3d": 61, "O 2p": 35, "Lu 4f": 1, "Lu 5d": 1, "Ba 5d": 1, "the rest": 2}, "shares_within_0.3_eV_of_the_conduction_band_bottom_percent": {"Co 3d": 78, "O 2p": 19, "Lu 5d": 1, "Ba 5d": 1, "the rest": 2}, "shares_of_the_highest_filled_state_percent": {"Co 3d": 58, "O 2p": 38, "Lu 4f": 1, "Ba 5d": 1, "the rest": 2}, "shares_of_the_lowest_empty_state_percent": {"Co 3d": 79, "O 2p": 17, "Ba 5d": 1, "Lu 5d": 1, "the rest": 2}, "other_spins_edge_below_the_valence_band_top_eV": 0.07, "other_spins_edge_above_the_conduction_band_bottom_eV": 1.78, "top_and_bottom_have_opposite_spins": false}, "ground_state": {"method": "r²SCAN+U", "program": "our DFT code", "energy_above_hull_meV_per_atom": 0, "magnetic_order": "ferrimagnetic"}, "notes_on_the_results": {"notes": ["The highest energy at which Ba 5p holds most of the states is −11.92 eV, and the next band begins 4.70 eV above that.", "The remaining notes are on the crystal's structure and ground state.", "The electrons with a U may settle in several states, and this is the lowest that a search found in this cell."]}, "run_times": {"this_property": ["Our DFT code, r²SCAN+U single point with density of states, 2 runs (52 atoms, 45 k-points, 270-point k-mesh for the density of states, spin-polarised): 30 to 33 min each on 16 vCPUs (Intel Xeon).", "Of these, the runs added for the analysis of the shells (methods run: r²SCAN+U) used 8.1 vCPU-hours.", "Of these, the runs added for the analysis of the band edges (methods run: r²SCAN+U) used 8.8 vCPU-hours.", "A calculation may also rest on runs that weren't added for it."]}}